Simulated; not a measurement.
{"material": "amorphous SiO₂/largely crystalline HfO₂ with an oxide layer of 50% Po and 50% Zr", "family": "dipole layers between amorphous silica and largely crystalline hafnia", "design": {"dopant": "Zr", "codopant": "Po", "share": 50}, "added_cations_1e14_per_cm2": {"Po": 3.63, "Zr": 3.63}, "method": "Learned potentials made this structure. NEP89 quenched the two films, and PET-MAD relaxed them, and then, with every mass set to 25 u, melted the middle of the stack at 5000 K, held it at 3200 K for 4.5 ps, cooled it to 1400 K in 9 ps and then to 100 K, and relaxed it. r²SCAN at 500 eV (PAW, Γ point, dipole correction) then relaxed it for up to 12 steps, towards 0.12 eV/Å. Atoms tagged 0 stayed where the potentials put them, and those tagged 2 moved as one body. The undoped stacks' and crystalline oxides' values were calculated beforehand in the DFT code, with the same PAW files. A threshold shift is the vacuum step of a blank, which is the same stack with a layer of HfO₂, less this stack's.", "check_against_measurements": "This method missed its check: for six elements, differences between mean shifts were 0.32 V off, where 0.25 was allowed and predicting no change gives 0.44. That supports a large change's direction, and not its size. The other quantities are unchecked. No measured shift was compared for Po. No measured shift was compared for Zr.", "limits": "There is no silicon channel, gate metal or fixed charge, and the layer was put at the interface by hand. The potentials have no explicit long-range electrostatics. PET-MAD's energies favour large dipoles more than r²SCAN's do, so it probably exaggerates differences between layers. The slab's free faces can set its gap. The melt's height is fixed by an assumed volume for each oxide, which the added thickness mostly repeats.", "note": "This is one small glass. Its step scatters from glass to glass by 0.6 to 1.2 V, depending on the layer, so only the mean of many is a prediction. A state's shares are as the DFT code divides it among the atoms, and another division would give other shares.", "zero_of_the_shifts": "The blank only adds HfO₂ to HfO₂, which should shift nothing, yet its vacuum step lies 0.26 ± 0.05 V from that of the stack with no layer, for an unknown cause. So the zero of these shifts is unsure by about that much, and those from the blank were mostly more negative than the measured ones.", "threshold_shift_of_all_cells_V": {"mean": -0.656, "standard_error": 0.065, "cells": 125, "mean_from_the_stack_with_no_layer": -0.385}, "r2SCAN": {"vacuum_step_hafnia_less_silica_eV": -1.288, "slab_gap_eV": 2.717, "highest_filled_state_shares": {"Si": 0.0, "O": 0.94, "Hf": 0.05, "Zr": 0.0, "Po": 0.0}, "lowest_empty_state_shares": {"Si": 0.0, "O": 0.44, "Hf": 0.07, "Zr": 0.01, "Po": 0.48}, "threshold_shift_V": -0.317, "largest_force_left_eV_per_angstrom": 0.079, "dopants": {"Po": {"effective_coordination_number": 3.57, "oxygen_bond_angstrom": 2.087, "share_of_its_oxygens_on_Si": 0.14, "share_of_its_oxygens_on_Hf": 0.5}, "Zr": {"effective_coordination_number": 4.48, "oxygen_bond_angstrom": 2.027, "share_of_its_oxygens_on_Si": 0.29, "share_of_its_oxygens_on_Hf": 0.53}}, "Si_O_Si_bridges": 41, "oxygens_on_one_Si": 14, "O_O_bonds": 0}, "structure_from_the_learned_potentials": {"cell_angstrom": [10.5, 10.5, 30.0], "elements": "Si Si O O Si O O Si O Si Si Si O O O O Si Si O O O O Si O O O O O Si O Si O O O O O Si O Si O Si O O O O O O O O O Si O Si Si Si Si O Si O O O O O Si Si O O O O O O Si O Hf O Hf O O O O O O O O O Hf O Hf Hf O O O O O O Hf Hf O Hf Hf O O O O O O Hf Hf O Hf Hf Hf O O Hf O Hf O O Hf O Hf O O Hf Hf O Hf O O O O O O Hf O O O O Hf O Hf O O O O Zr O O O O O O O Po Po O O Po Zr O O Po O Zr O O Zr", "tags": "011000010001101000101101010110100101011010111000000101110001111011010101222121111121211212211212111121122221112122212222222212112221112211221111111111111111111111111111", "positions_angstrom": [[4.136, 7.156, 6.532], [0.88, 1.205, 18.189], [8.872, 5.218, 10.895], [8.192, 3.64, 8.851], [0.783, 10.255, 6.184], [3.46, 0.611, 9.216], [5.888, 6.121, 8.751], [4.904, 0.17, 12.388], [10.328, 5.417, 8.129], [1.398, 2.364, 6.678], [1.23, 7.497, 6.103], [6.424, 7.979, 12.611], [7.725, 8.338, 13.585], [1.045, 3.868, 6.254], [2.989, 2.655, 10.588], [9.166, 0.664, 9.049], [3.33, 0.616, 7.609], [4.938, 7.411, 9.148], [5.616, 9.251, 12.043], [4.761, 0.127, 7.07], [5.97, 3.311, 13.277], [5.447, 7.195, 13.684], [5.347, 4.935, 7.729], [3.333, 0.269, 11.811], [4.253, 4.158, 8.638], [9.815, 1.445, 18.613], [7.31, 9.97, 7.285], [1.365, 6.74, 10.079], [8.682, 6.83, 10.913], [4.71, 5.647, 6.413], [8.719, 3.699, 10.372], [0.608, 2.029, 8.059], [0.932, 1.259, 5.549], [1.119, 0.781, 10.363], [3.703, 7.352, 8.091], [3.131, 5.075, 10.92], [5.804, 9.42, 7.354], [5.433, 3.767, 10.795], [7.824, 4.125, 18.105], [8.168, 1.87, 6.904], [10.477, 1.556, 9.472], [9.794, 10.191, 6.781], [2.479, 7.083, 12.482], [7.782, 2.887, 11.383], [5.722, 1.285, 11.55], [0.265, 6.257, 5.66], [1.03, 7.616, 7.733], [5.348, 8.243, 6.285], [2.071, 10.156, 7.202], [5.714, 8.797, 8.857], [7.937, 3.423, 7.277], [10.114, 2.85, 10.377], [8.584, 0.428, 7.528], [2.731, 1.074, 10.538], [3.95, 3.902, 10.213], [2.723, 6.628, 10.969], [6.418, 3.913, 7.1], [10.377, 4.962, 6.567], [2.784, 7.264, 5.675], [4.116, 7.397, 10.533], [1.807, 2.125, 19.148], [9.609, 7.521, 12.031], [3.864, 0.112, 16.642], [0.256, 6.779, 8.898], [6.23, 2.797, 11.807], [1.342, 10.081, 18.095], [2.973, 2.084, 6.979], [9.34, 7.347, 9.497], [0.846, 8.879, 5.333], [4.948, 0.434, 13.955], [8.918, 4.305, 6.322], [9.355, 8.52, 13.283], [3.567, 0.31, 24.603], [10.187, 7.307, 23.139], [6.053, 2.058, 22.839], [9.106, 5.774, 20.427], [6.051, 5.557, 22.846], [4.843, 7.463, 21.039], [7.624, 7.201, 20.69], [5.619, 5.184, 19.73], [5.71, 6.893, 17.364], [3.282, 8.058, 15.485], [0.802, 9.056, 22.847], [4.71, 0.248, 21.059], [0.8, 5.558, 22.853], [8.059, 9.478, 17.212], [7.219, 2.094, 15.433], [2.274, 2.058, 24.231], [5.576, 0.681, 15.819], [8.816, 3.806, 24.608], [8.776, 2.063, 22.644], [8.391, 7.623, 16.446], [9.893, 0.211, 21.068], [3.529, 2.065, 22.647], [7.449, 0.506, 20.49], [10.187, 3.808, 23.136], [3.174, 1.659, 20.55], [3.006, 4.974, 18.336], [6.539, 7.248, 15.656], [5.845, 0.196, 19.268], [6.052, 9.057, 22.844], [10.279, 7.887, 14.469], [7.703, 3.11, 19.373], [3.528, 9.056, 22.651], [3.565, 3.807, 24.606], [8.774, 5.557, 22.651], [2.273, 5.556, 24.236], [0.628, 8.037, 18.94], [2.34, 2.556, 13.918], [8.496, 9.154, 20.585], [2.273, 9.056, 24.234], [8.984, 1.949, 20.419], [8.816, 0.31, 24.598], [8.814, 7.308, 24.609], [7.522, 9.056, 24.232], [10.123, 7.53, 20.933], [10.19, 0.308, 23.131], [6.374, 3.806, 24.657], [3.524, 5.557, 22.649], [7.524, 2.058, 24.228], [3.564, 7.307, 24.604], [4.94, 0.308, 23.133], [6.377, 0.31, 24.657], [1.124, 3.806, 24.663], [5.997, 7.131, 19.378], [7.522, 5.556, 24.234], [9.89, 3.86, 20.966], [9.231, 1.968, 16.092], [1.127, 0.309, 24.657], [1.124, 7.31, 24.667], [6.374, 7.308, 24.66], [9.451, 9.027, 18.796], [3.6, 3.711, 20.618], [8.979, 3.74, 17.049], [4.936, 3.807, 23.132], [8.776, 9.054, 22.649], [2.174, 10.446, 20.657], [6.369, 4.045, 17.355], [0.802, 2.059, 22.844], [4.937, 7.305, 23.133], [0.248, 5.979, 19.043], [3.471, 8.965, 20.593], [9.294, 0.019, 16.187], [4.66, 1.889, 19.114], [4.545, 2.652, 16.138], [0.876, 7.753, 16.959], [4.757, 3.89, 18.65], [1.529, 10.333, 14.59], [9.962, 2.274, 14.299], [7.124, 7.222, 11.303], [4.146, 4.873, 14.913], [9.738, 10.043, 12.988], [7.048, 8.968, 19.039], [2.332, 7.413, 19.901], [2.645, 3.47, 15.637], [10.26, 6.427, 15.86], [0.922, 1.797, 16.658], [1.579, 5.673, 15.032], [0.727, 1.087, 13.283], [2.282, 9.61, 16.23], [6.794, 0.659, 17.576], [4.597, 9.095, 18.985], [2.144, 5.25, 20.133], [7.24, 5.468, 15.067], [3.283, 6.63, 14.229], [8.086, 5.615, 18.71], [6.468, 9.316, 15.862], [6.145, 3.842, 15.151]]}, "structure_after_r2SCAN": {"cell_angstrom": [10.5, 10.5, 30.0], "elements": "Si Si O O Si O O Si O Si Si Si O O O O Si Si O O O O Si O O O O O Si O Si O O O O O Si O Si O Si O O O O O O O O O Si O Si Si Si Si O Si O O O O O Si Si O O O O O O Si O Hf O Hf O O O O O O O O O Hf O Hf Hf O O O O O O Hf Hf O Hf Hf O O O O O O Hf Hf O Hf Hf Hf O O Hf O Hf O O Hf O Hf O O Hf Hf O Hf O O O O O O Hf O O O O Hf O Hf O O O O Zr O O O O O O O Po Po O O Po Zr O O Po O Zr O O Zr", "tags": "011000010001101000101101010110100101011010111000000101110001111011010101222121111121211212211212111121122221112122212222222212112221112211221111111111111111111111111111", "positions_angstrom": [[4.136, 7.156, 6.532], [0.799, 1.265, 18.293], [8.874, 5.2, 10.915], [8.192, 3.64, 8.851], [0.783, 10.255, 6.184], [3.46, 0.611, 9.216], [5.888, 6.121, 8.751], [4.894, 0.156, 12.455], [10.328, 5.417, 8.129], [1.398, 2.364, 6.678], [1.23, 7.497, 6.103], [6.424, 7.949, 12.691], [7.728, 8.286, 13.674], [1.045, 3.868, 6.254], [2.994, 2.641, 10.6], [9.166, 0.664, 9.049], [3.33, 0.616, 7.609], [4.938, 7.411, 9.148], [5.629, 9.24, 12.133], [4.761, 0.127, 7.07], [6.018, 3.365, 13.333], [5.44, 7.171, 13.76], [5.347, 4.935, 7.729], [3.342, 0.252, 11.825], [4.253, 4.158, 8.638], [9.734, 1.478, 18.741], [7.31, 9.97, 7.285], [1.375, 6.734, 10.077], [8.694, 6.814, 10.964], [4.71, 5.647, 6.413], [8.714, 3.687, 10.375], [0.608, 2.029, 8.059], [0.932, 1.259, 5.549], [1.119, 0.777, 10.38], [3.703, 7.352, 8.091], [3.136, 5.067, 10.923], [5.804, 9.42, 7.354], [5.42, 3.745, 10.832], [7.7, 4.126, 18.257], [8.168, 1.87, 6.904], [10.482, 1.55, 9.472], [9.794, 10.191, 6.781], [2.479, 7.058, 12.498], [7.777, 2.877, 11.391], [5.732, 1.288, 11.666], [0.265, 6.257, 5.66], [1.03, 7.616, 7.733], [5.348, 8.243, 6.285], [2.071, 10.156, 7.202], [5.714, 8.797, 8.857], [7.937, 3.423, 7.277], [10.11, 2.84, 10.382], [8.584, 0.428, 7.528], [2.737, 1.059, 10.548], [3.951, 3.89, 10.216], [2.727, 6.617, 10.976], [6.418, 3.913, 7.1], [10.377, 4.962, 6.567], [2.784, 7.264, 5.675], [4.112, 7.397, 10.534], [1.716, 2.148, 19.295], [9.617, 7.473, 12.11], [3.818, 0.077, 16.743], [0.256, 6.779, 8.898], [6.236, 2.811, 11.863], [1.262, 10.155, 18.149], [2.973, 2.084, 6.979], [9.354, 7.341, 9.548], [0.846, 8.879, 5.333], [4.883, 0.416, 14.027], [8.918, 4.305, 6.322], [9.357, 8.468, 13.367], [3.542, 0.338, 24.746], [10.162, 7.336, 23.283], [6.028, 2.086, 22.982], [9.057, 5.813, 20.557], [6.025, 5.585, 22.99], [4.853, 7.482, 21.177], [7.599, 7.233, 20.834], [5.46, 5.213, 19.843], [5.702, 6.936, 17.47], [3.22, 8.032, 15.511], [0.776, 9.084, 22.99], [4.658, 0.262, 21.191], [0.774, 5.586, 22.996], [8.003, 9.476, 17.351], [7.14, 2.094, 15.545], [2.249, 2.087, 24.374], [5.518, 0.65, 15.896], [8.79, 3.835, 24.751], [8.751, 2.091, 22.787], [8.372, 7.626, 16.562], [9.853, 0.248, 21.197], [3.504, 2.093, 22.79], [7.407, 0.532, 20.619], [10.161, 3.836, 23.28], [3.089, 1.647, 20.687], [2.864, 4.932, 18.391], [6.516, 7.248, 15.749], [5.795, 0.217, 19.398], [6.026, 9.085, 22.987], [10.273, 7.846, 14.573], [7.602, 3.119, 19.536], [3.502, 9.084, 22.794], [3.54, 3.835, 24.749], [8.748, 5.585, 22.794], [2.248, 5.584, 24.379], [0.607, 8.13, 19.12], [2.244, 2.58, 13.988], [8.454, 9.192, 20.735], [2.247, 9.084, 24.378], [8.932, 1.982, 20.56], [8.79, 0.338, 24.741], [8.789, 7.336, 24.753], [7.496, 9.084, 24.375], [10.105, 7.573, 21.064], [10.164, 0.336, 23.274], [6.349, 3.834, 24.8], [3.499, 5.585, 22.793], [7.498, 2.087, 24.371], [3.539, 7.335, 24.748], [4.914, 0.336, 23.276], [6.351, 0.338, 24.8], [1.099, 3.834, 24.806], [5.983, 7.131, 19.502], [7.496, 5.584, 24.378], [9.866, 3.897, 21.083], [9.148, 1.985, 16.217], [1.101, 0.337, 24.801], [1.099, 7.338, 24.81], [6.348, 7.336, 24.803], [9.408, 9.056, 18.935], [3.444, 3.711, 20.715], [8.858, 3.752, 17.198], [4.911, 3.835, 23.275], [8.75, 9.082, 22.792], [2.122, 10.392, 20.696], [6.251, 4.034, 17.497], [0.776, 2.088, 22.987], [4.911, 7.334, 23.277], [0.162, 6.05, 19.15], [3.475, 8.953, 20.735], [9.239, 0.048, 16.352], [4.563, 1.88, 19.235], [4.465, 2.617, 16.196], [0.863, 7.781, 17.123], [4.628, 3.888, 18.782], [1.479, 10.393, 14.747], [9.885, 2.219, 14.406], [7.135, 7.206, 11.378], [4.094, 4.86, 14.994], [9.744, 9.994, 13.083], [7.01, 8.991, 19.184], [2.315, 7.401, 20.034], [2.583, 3.452, 15.707], [10.253, 6.469, 16.019], [0.824, 1.944, 16.792], [1.517, 5.656, 15.126], [0.665, 1.072, 13.396], [2.242, 9.571, 16.334], [6.712, 0.643, 17.68], [4.566, 9.105, 19.106], [2.033, 5.256, 20.186], [7.188, 5.443, 15.232], [3.215, 6.585, 14.275], [7.954, 5.618, 18.883], [6.457, 9.322, 15.932], [6.07, 3.834, 15.242]]}, "run_times": ["melt and quench of 2 cells with the learned potential PET-MAD, 64 runs (168 atoms): 2,238 to 5,325 s each on 4 vCPUs (AMD EPYC, Intel Xeon).", "r²SCAN relaxation, 127 runs (168 atoms): 553 to 5,381 s each on 16 vCPUs (AMD EPYC, Intel Xeon).", "HSE06 single point, 4 runs (168 atoms): 785 to 1,457 s each on 16 vCPUs (AMD EPYC, Intel Xeon)."]}